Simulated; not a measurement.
{"formula": "Er2Ge2O7", "space_group": "P4_12_12", "property": "point defect", "of": {"defect": "Er vacancy"}, "method": {"name": "HSE06 supercell at one k-point, with the atoms held where r²SCAN left them after a search in PBEsol, and corrected for its size", "program": "VASP 6.6.1, with our DFT code for the band gap and the permittivities, and pydefect 0.10.1 for the correction", "known_error": "This sort of defect wasn't checked systematically, but donors' levels deeper than 0.1 eV were 0.3 eV from measured ones on average, and anion vacancies' 0.5 eV; it binds localised holes less deeply than our study in r²SCAN, by up to 2 eV in the widest gaps."}, "notes": ["Charges from +3 to −3 were calculated, in a supercell of 88 atoms whose images lie 9.6 Å apart. There, at one mean-value k-point, away from Γ, VASP relaxed 67 defect structures with PBEsol, and then, with r²SCAN, the best at each charge that the defect held. A relaxation stops, often at its first step in the second functional, once it is predicted to gain under 4 meV more in the first or 8 meV in the second, and that gain is counted. One that runs out of steps may have up to 50 meV left. The size correction (after Kumagai and Oba) uses a static permittivity of 10.1 to 11.7 by axis.", "At a charge of −1 or above, the vacancy's holes can bond the anions around it in many ways. So further starting structures brought those anions together, or moved one towards the empty site. The most promising new structures, if any, were also relaxed in r²SCAN, and count where it finds them clearly lower. A still lower one isn't ruled out.", "Only the nearest neighbours are listed, so longer bonds may be left out.", "The remaining notes are on the crystal's structure and ground state.", "A real form can lie above another if it is made at high pressure or temperature. DFT can also misrank two forms, as r²SCAN puts rutile above anatase, and hcp Co above bcc.", "Er is calculated as trivalent, with its 4f electrons held in the core, so their moment and levels are left out. Its PAW file is pslibrary's, regenerated with an added f projector that was set by agreement with VASP.", "The gap in r²SCAN is usually too narrow, but the 4f levels that are left out, above all Pr's and Tb's, can really lie inside a wide gap, and make the real one narrower still."], "caution": "Some of these results are doubtful; see the notes after them.", "structure": {"cell": {"a": 6.754, "c": 12.304}, "sites": [["Er", "8b", 0.1265, 0.3546, 0.1145], ["Ge", "8b", 0.1005, 0.151, 0.6315], ["O", "4a", 0.8041, 0.8041, 0], ["O", "8b", 0.0342, 0.0778, 0.872], ["O", "8b", 0.0645, 0.6623, 0.179], ["O", "8b", 0.1432, 0.3192, 0.2942]], "relaxed_in": "r²SCAN", "starting_structure": "a measured one from the Crystallography Open Database"}, "values": {"host_band_gap_eV": 5.77, "stable_charges": null, "transition_levels": [{"charges": "+3/+1", "above_valence_band_eV": null, "below_conduction_band_eV": null}, {"charges": "+1/-1", "above_valence_band_eV": null, "below_conduction_band_eV": null}, {"charges": "-1/-3", "above_valence_band_eV": 2.5, "below_conduction_band_eV": 3.27}]}, "ground_state": {"method": "r²SCAN", "program": "our DFT code", "energy_above_hull_meV_per_atom": 16, "magnetic_order_without_4f_moments": "none"}, "notes_on_the_results": {"notes": ["VASP then ran HSE06 on five of the defect's structures and on the perfect cell, with the atoms held. Those are the states that were stable in r²SCAN or might become so, and the hybrid hasn't tested any other charge. The valence-band top is the perfect cell's highest level, moved by r²SCAN's step from its k-point to the true top, and the gap of 5.8 eV is HSE06's by our DFT code. The 4f electrons of Er are held in the core, so any band edge, level or trapping that they would bring is left out.", "The study in r²SCAN has these doubts. At a charge of +3, but for the move of the valence-band top to HSE06's, holes are bound hardly more deeply than in the perfect crystal, if at all, and may lie on the host. So that charge isn't counted. By this method a hole also traps itself in the perfect crystal, by 0.91 eV, so no more than the rest of its depth binds it to the defect. Whether a charge more positive than 0 is stable isn't known, since that turns on an energy that this method can't give. The hybrid ran only on its structures, so a level beside a charge of +3 isn't settled here either.", "As the Fermi level rises through the gap, the defect's charge seems to go from +3 to +1, then −1, then −3. (+3/+1) isn't settled: at a charge of +2, no state was found that holds its electron, but with a calculated band mass of 0.43 free-electron masses that would be bound too tightly for a hydrogen-like model. Whatever that state's energy, the charges +3 and +1 cross 0.78 eV above the valence-band top and 4.99 eV below the conduction-band bottom. The charge of +1 may not be stable at all, since the state at a charge of +2 may lie lower. (+1/−1) isn't settled: at a charge of 0, its hole might trap itself in so polar a crystal, and no distortion that would trap it was calculated. Whatever that state's energy, the charges +1 and −1 cross 1.56 eV above the valence-band top and 4.21 eV below the conduction-band bottom, so the acceptor level is at least that deep. The charge of +1 may not be stable at all, since the state at a charge of 0 may lie lower. (−1/−3) lies 2.50 eV above the valence-band top and 3.27 eV below the conduction-band bottom. It takes more than one electron at once (negative U), and there the charge −2 lies 0.17 eV higher.", "Counting from the valence-band top, the study from r²SCAN's energies, in the same gap, has (+3/+1) unsettled at 0.77 eV; (+1/−1) unsettled at 1.49 eV; (−1/−2) unsettled at 1.92 eV; (−2/−3) at 2.89 eV. That study's energy at a charge of −2 isn't plain r²SCAN's, whose self-interaction tends to spread a carrier. The trapped hole's energy is taken from its orbital, as calculated in the same structure without that carrier. Not all of that study's levels are settled.", "At a charge of −3, its 7 nearest O (at first 2.20 to 2.52 Å away) move by up to 0.4 Å outwards. At a charge of −1, one O atom nearby moves 1.0 Å, and then has 1 O at 1.49 Å, while one other O atom moves 0.8 Å. At a charge of +1, one O atom nearby moves 1.8 Å towards the site, and then has 2 O at 1.47 Å, while one other O atom moves 1.0 Å. At a charge of +3, one O atom nearby moves 1.7 Å towards the site, and then has 2 O at 1.42 to 1.63 Å, while 2 other O atoms move 1.1 to 1.4 Å, and 4 atoms have between them formed 2 O–O bonds of 1.41 Å.", "At a charge of +3, HSE06 leaves a force of 1.4 eV/Å, net of any in the perfect cell, on an atom, so that state might gain up to some tenths of an eV by relaxing. With self-interaction taken out, the study in r²SCAN traps a hole 2.89 eV from the valence-band top, at a charge of −2. Methods can differ by half an eV or more on such a carrier, even on one structure.", "HSE06 often makes so wide a gap too narrow, by a few tenths of an eV or, in the widest, by over 2 eV, so levels may lie further from one edge or both than is given, and one just inside the true gap may be missed.", "The remaining notes are on the crystal's structure and ground state.", "The crystal lies 16 meV per atom above another structure of this formula, one built by analogy with a form of Ho₂Ge₂O₇, in space group Fd-3m."]}, "run_times": {"this_property": ["Our DFT code, r²SCAN single point (44 atoms, 16 k-points): 27 s on 4 vCPUs (Intel Xeon).", "Our DFT code, HSE06 single point (44 atoms, 8 k-points): 1.7 min on 16 vCPUs (Intel Xeon).", "Our DFT code, r²SCAN single point with band energies (44 atoms, 75 k-points, bands at 4 k-points): 20 s on 16 vCPUs (Intel Xeon).", "Our DFT code, r²SCAN DFPT Γ-point phonons, permittivity and Born charges with their ground state (44 atoms, 16 k-points, 72-point k-mesh for the field's response in a reduced basis): 38 min on 16 vCPUs (Intel Xeon).", "pydefect, finite-size charge corrections, 84 runs: 2 to 7 s each on 4 vCPUs, summing to 3.2 min.", "Its runs, timed or not, include those on the perfect crystal, and the semilocal search for the defect's structures."]}}